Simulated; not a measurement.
{"material": "amorphous Si₅₀Al₃₂Li₁₈ oxide", "family": "silicate glasses and oxynitrides", "design": {"base": "Si", "second": "Al", "second_percent": 32, "third": "Li", "third_percent": 18, "fourth": null, "fourth_percent": 0, "nitrogen": 0}, "nominal_atomic_percent": {"Al": 12.45, "Li": 7.0, "O": 61.09, "Si": 19.46}, "method": "One cell of this glass, which learned potentials quenched from the melt and DFT then relaxed. One cell's values scatter about the glass's. Springs kept the hot anions from pairing. So fast a quench leaves more disorder than a real glass has, and the composition may really crystallise or unmix. VASP then calculated the cells in r²SCAN+rVV10 at one k-point, without spin. A cell counts as relaxed if no force is over 0.15 eV/Å. A learned potential proposes how the ions follow a strain or a field, and directions in which it slides are pinned. That can leave one cell's modulus a fifth too high. The moduli are Voigt's averages, an upper bound. Neighbours are counted within 1.32 times the cation's usual distance to its three nearest anions, and their means are over the cations. The mean bond length averages each kind of bond's median. The formation energy is from the elements' crystals and molecules, whose runs had their own cutoff and k-meshes, with no correction. The electrons' responses are plain r²SCAN's. The spectrum is of independent electrons on a finer mesh, with the empty bands raised by HSE06's shift. Tauc's line is fitted where α is 30,000 to 200,000 per cm, and no gap is given where it ends well below the cells' lowest transitions. The index is at 633 nm, from ε∞ in a finite field, with that spectrum's dispersion.", "check_against_measurements": {"summary": "Against measurements on dense films and bulk glasses of oxides and oxynitrides, this method's mean error, and its root-mean-square error in a change, were: density 1% low and 5% (45 cases); Young's modulus 18% low and 21% (29 cases); index 1% high and 3% (34 cases); dielectric constant κ 3% low and 37% (76 cases); Tauc gap 13% low and 23% (31 cases, and 1 with no value). Over amorphous materials of all sorts, they were 1% high and 2% for 50 bond lengths, and 1% high and 13% for 53 coordination numbers. No formation energy or thermal conductivity was compared.", "properties": {"density": {"bar": "met", "least_change_taken_as_resolved": "12%"}, "Young's modulus": {"bar": "missed, with an error in a change of 21% (23% among films), against a bar of 11% and 64% for predicting no change", "least_change_taken_as_resolved": "26%"}, "refractive index": {"bar": "missed, with an error in a change of 4.1% among films, against a bar of 3.5% and 19% for predicting no change", "least_change_taken_as_resolved": "7%"}, "dielectric constant κ": {"bar": "missed, with an error in a change of 37% (45% among films), against a bar of 15% and 90% for predicting no change", "least_change_taken_as_resolved": "45%"}, "Tauc gap": {"bar": "missed, with an error in a change of 23%, against a bar of 9% and 39% for predicting no change", "least_change_taken_as_resolved": "26%"}, "mean bond length": {"bar": "missed, with an error in a change of 2.7% among films, against a bar of 2% and 22% for predicting no change", "least_change_taken_as_resolved": "4%"}, "mean coordination number": {"bar": "missed, with an error in a change of 13% (15% among films), against a bar of 10% and 69% for predicting no change", "least_change_taken_as_resolved": "17%"}}}, "atoms_in_the_cell": {"Al": 13, "Li": 7, "O": 63, "Si": 20}, "density_g_per_cm3": 2.523, "youngs_modulus_gpa": 84.218, "mean_coordination": 4.1, "mean_bond_length_angstrom": 1.747, "formation_energy_ev_per_atom": -2.989, "bulk_modulus_gpa": 57.974, "shear_modulus_gpa": 33.476, "failures": [], "structure_from_the_learned_potential": {"cubic_cell_side_angstrom": 10.949, "positions_angstrom": {"Al": [[2.681, 10.253, 4.471], [3.094, 3.534, 7.036], [8.333, 3.31, 9.46], [2.594, 5.306, 1.465], [1.62, 4.419, 4.291], [6.717, 2.804, 4.152], [8.163, 6.755, 7.949], [10.681, 7.025, 1.604], [9.152, 9.105, 2.773], [1.161, 10.042, 1.332], [6.825, 10.654, 8.148], [7.901, 6.05, 2.779], [10.579, 8.163, 7.254]], "Li": [[10.152, 5.64, 5.633], [8.029, 5.108, 0.379], [9.984, 10.499, 4.918], [10.162, 8.711, 10.43], [6.505, 10.329, 0.135], [0.347, 2.883, 8.12], [4.315, 5.627, 3.958]], "O": [[4.753, 2.812, 9.587], [1.988, 8.674, 4.491], [6.285, 9.463, 9.339], [10.178, 6.817, 10.851], [9.204, 7.263, 2.644], [0.357, 7.109, 5.984], [6.855, 10.201, 6.369], [7.648, 5.725, 6.671], [5.145, 10.333, 1.73], [4.667, 3.235, 1.23], [6.837, 5.813, 4.15], [0.472, 8.494, 8.808], [2.593, 10.338, 2.508], [9.906, 6.649, 8.151], [5.217, 7.693, 0.041], [4.271, 10.494, 5.147], [10.742, 10.787, 9.619], [2.318, 6.026, 4.513], [4.738, 3.146, 7.025], [2.139, 3.529, 5.657], [6.805, 6.109, 1.405], [10.829, 9.74, 6.477], [3.653, 0.99, 0.421], [1.908, 10.58, 8.034], [8.326, 3.406, 4.578], [8.458, 0.153, 8.429], [1.112, 6.064, 1.855], [6.51, 7.861, 5.664], [4.774, 7.436, 8.403], [8.789, 1.051, 0.965], [6.234, 1.28, 0.213], [6.218, 1.517, 5.206], [0.711, 5.146, 9.221], [9.714, 10.771, 3.117], [5.621, 0.888, 8.076], [10.156, 2.405, 2.828], [5.555, 7.986, 2.685], [8.615, 8.348, 7.108], [8.992, 4.914, 9.578], [10.81, 8.841, 1.632], [7.186, 7.015, 9.321], [2.884, 7.493, 6.618], [7.084, 3.093, 8.319], [1.87, 9.669, 10.719], [1.631, 0.371, 5.385], [4.972, 5.917, 6.148], [2.147, 3.18, 8.514], [10.841, 1.163, 7.332], [2.771, 4.801, 10.747], [0.461, 0.665, 1.326], [7.009, 2.191, 2.548], [6.5, 10.167, 3.952], [3.914, 1.487, 2.998], [5.144, 3.71, 3.845], [10.789, 4.446, 4.303], [2.685, 3.949, 2.797], [9.761, 2.341, 9.214], [8.942, 4.709, 2.388], [7.725, 3.307, 0.152], [8.756, 9.003, 4.591], [4.117, 6.057, 1.912], [3.195, 5.299, 8.032], [7.632, 9.378, 1.771]], "Si": [[10.272, 5.877, 9.551], [7.748, 8.871, 5.806], [3.991, 6.579, 7.306], [10.032, 0.998, 2.051], [6.232, 9.443, 2.566], [5.866, 7.902, 9.517], [3.814, 0.303, 1.883], [5.399, 6.9, 1.456], [1.85, 7.335, 5.342], [1.155, 9.879, 9.304], [9.524, 3.713, 3.536], [6.519, 6.237, 5.65], [9.87, 0.833, 8.667], [0.925, 10.941, 6.761], [7.479, 2.011, 1.056], [5.608, 2.486, 8.189], [5.794, 0.005, 5.184], [4.803, 2.113, 0.058], [2.242, 4.607, 9.281], [4.136, 3.095, 2.769]]}}, "structure_relaxed_by_dft": {"cubic_cell_side_angstrom": 10.902, "positions_angstrom": {"Al": [[2.686, 10.199, 4.415], [3.116, 3.485, 7.013], [8.321, 3.312, 9.408], [2.546, 5.256, 1.499], [1.592, 4.38, 4.318], [6.666, 2.83, 4.211], [8.172, 6.565, 7.988], [10.6, 6.938, 1.586], [9.091, 9.015, 2.725], [1.157, 9.982, 1.329], [6.831, 10.592, 8.11], [7.855, 5.903, 2.696], [10.528, 8.161, 7.221]], "Li": [[10.035, 5.662, 5.675], [7.436, 5.396, 10.714], [9.965, 10.379, 4.861], [10.172, 8.629, 10.389], [6.648, 10.371, 0.132], [0.383, 2.944, 8.082], [4.259, 5.598, 4.011]], "O": [[4.788, 2.882, 9.559], [1.967, 8.632, 4.417], [6.341, 9.387, 9.308], [10.151, 6.711, 10.773], [9.103, 7.183, 2.559], [0.331, 7.125, 5.926], [6.839, 10.129, 6.336], [7.637, 5.68, 6.613], [5.14, 10.302, 1.663], [4.624, 3.273, 1.257], [6.796, 5.736, 4.097], [0.49, 8.483, 8.772], [2.598, 10.279, 2.47], [9.949, 6.638, 8.079], [5.14, 7.647, 0.044], [4.273, 10.379, 5.112], [10.739, 10.78, 9.586], [2.311, 5.976, 4.523], [4.76, 3.116, 6.983], [2.132, 3.475, 5.662], [6.699, 6.038, 1.379], [10.763, 9.745, 6.467], [3.655, 1.032, 0.387], [1.935, 10.555, 7.977], [8.281, 3.354, 4.704], [8.446, 0.195, 8.41], [1.056, 5.978, 1.899], [6.472, 7.805, 5.607], [4.751, 7.424, 8.35], [8.79, 1.221, 1.011], [6.261, 1.382, 0.249], [6.178, 1.497, 5.208], [0.672, 4.962, 9.153], [9.642, 10.672, 3.074], [5.6, 0.856, 8.112], [10.18, 2.324, 3.025], [5.53, 7.972, 2.684], [8.562, 8.262, 7.12], [8.861, 4.977, 9.278], [10.759, 8.76, 1.587], [7.101, 6.874, 9.322], [2.855, 7.486, 6.583], [7.093, 3.052, 8.263], [1.901, 9.644, 10.679], [1.64, 0.372, 5.324], [4.942, 5.877, 6.116], [2.216, 3.104, 8.507], [10.833, 1.215, 7.306], [2.742, 4.812, 10.719], [0.475, 0.661, 1.359], [6.977, 2.341, 2.569], [6.512, 10.163, 3.887], [3.908, 1.461, 2.977], [5.068, 3.69, 3.907], [10.732, 4.426, 4.421], [2.631, 3.9, 2.813], [9.764, 2.379, 9.211], [8.94, 4.583, 2.474], [7.702, 3.468, 0.134], [8.731, 8.894, 4.565], [4.036, 6.051, 1.96], [3.171, 5.271, 7.991], [7.603, 9.338, 1.697]], "Si": [[10.254, 5.814, 9.453], [7.731, 8.783, 5.796], [3.961, 6.559, 7.26], [10.01, 1.012, 2.103], [6.214, 9.421, 2.515], [5.825, 7.86, 9.489], [3.804, 0.302, 1.832], [5.319, 6.877, 1.479], [1.826, 7.311, 5.299], [1.19, 9.865, 9.261], [9.493, 3.646, 3.669], [6.493, 6.182, 5.597], [9.866, 0.873, 8.64], [0.938, 0.031, 6.715], [7.477, 2.183, 1.086], [5.609, 2.46, 8.163], [5.786, 10.882, 5.148], [4.807, 2.166, 0.075], [2.256, 4.545, 9.25], [4.097, 3.078, 2.796]]}}, "run_times": ["melt and quench on the learned potential PET-MAD-S 1.6 (with VASP's single points, to correct its pressure), 6 runs (102 to 103 atoms): 5,488 to 5,914 s each on 4 vCPUs (AMD EPYC).", "r²SCAN+rVV10 relaxation in VASP, 6 runs (102 to 103 atoms): 205 to 929 s each on 16 vCPUs (AMD EPYC, Intel Xeon).", "r²SCAN response to a field in VASP, 4 runs (102 to 103 atoms): 706 to 1,368 s each on 16 vCPUs (AMD EPYC).", "r²SCAN+rVV10 force constants in VASP, 4 runs (102 to 103 atoms): 566 to 777 s each on 16 vCPUs (AMD EPYC).", "r²SCAN+rVV10 elastic constants in VASP, 6 runs (102 to 103 atoms): 609 to 1,284 s each on 16 vCPUs (AMD EPYC, Intel Xeon).", "HSE06 levels in VASP, 4 runs (102 to 103 atoms): 101 to 231 s each on 16 vCPUs (AMD EPYC, Intel Xeon).", "r²SCAN optical spectrum in VASP, 4 runs (102 to 103 atoms): 498 to 847 s each on 16 vCPUs (AMD EPYC, Intel Xeon).", "r²SCAN response to a field in VASP (again, by damped steps, as the Born charges had missed their sum rule) (103 atoms): 2,486 s on 16 vCPUs (AMD EPYC)."]}